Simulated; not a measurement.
{"formula": "YSi2", "space_group": "I4_1/amd", "property": "dilute substitutional solute", "of": {"solute": "Sn"}, "method": {"name": "r²SCAN supercell, relaxed in a fixed cell and corrected for its strain", "program": "dft", "known_error": "In pure non-magnetic metals, plain r²SCAN missed 22 measured heats of solution by 0.13 eV on average and up to 0.5, 32 changes of volume by 0.6 Å³ and up to 3.8, with transition metals' the worst, and 18 bindings with a vacancy by 0.07 eV and up to 0.2, and all three heats at saturation were 0.3 to 0.7 eV too high; no compound was checked."}, "notes": ["One atom of Sn took the place of one of Si or Y in a supercell of 54 atoms that repeats every 11.1 Å, and the atoms were relaxed in the fixed cell. Each of two unlike sites was calculated.", "No site between the atoms was calculated. Each relaxation kept its starting symmetry, so a lower form with less would have been missed. Zero-point motion and the entropy of vibrations are left out.", "Only the kinds of vacancy beside the solute were calculated, and the host's commonest may be another."], "caution": "Some of these results are doubtful; see the notes after them.", "structure": {"origin_choice": 2, "cell": {"a": 4.01, "c": 14.324}, "sites": [["Y", "4a", 0, 0.75, 0.125], ["Si", "8e", 0, 0.25, 0.2922]], "relaxed_in": "r²SCAN", "starting_structure": "a calculated one from the Materials Project"}, "values": {"replaces": "Si", "heat_of_solution_from_its_element_eV": 1.07, "chemical_potential_of_the_replaced_atom_for_that_heat_from_its_element_eV": 0.0, "heat_of_solution_at_saturation_eV": 1.07, "change_of_volume_Å3_per_solute_atom": 14.8, "strongest_binding_with_a_neighbouring_vacancy_eV": 0.98, "that_vacancy_is_of": "Si"}, "ground_state": {"method": "r²SCAN", "program": "dft", "energy_above_hull_meV_per_atom": 78, "magnetic_order": "none"}, "notes_on_the_results": {"notes": ["Its heat of solution on Si is 1.07 eV, counted from grey Sn (space group Fd-3m). That is for the growth of the host that favours the solute most, with a chemical potential, counted from the element at 0 K, of 0.00 eV for Si, in equilibrium with solid Y₃Si₅ from our own calculations. It would be 2.04 eV on Y, in the growth that favours each. None of the compounds of Sn that were calculated would form first in that growth, so the heat at saturation is the same. The higher that is, the less dissolves. The host lies 78 meV per atom above its competing phases, which set the chemical potentials. Its own atoms' are on average that much higher, and one element's may be several times that, which would shift the heats. r²SCAN puts grey tin about 0.1 eV too low beside the metal, which raises a heat that is counted from it.", "Relaxing moves the nearest atoms: 3 Si by 0.19 Å outwards on average. By the cell's stress and the host's bulk modulus, each atom of Sn would swell the crystal by 14.8 Å³, or 77% of a mean atom's volume. For the fixed cell's strain, 0.04 eV has been taken off its energy there. For so large a misfit, larger cells changed the heats by up to 0.2 eV in our tests. No moment was put on the solute.", "Its binding energy with a vacancy of Si at 2.34 Å is 0.98 eV, so they attract. There the Sn, which is on Si, moves 1.17 Å towards the empty site, which is 50% of the way. With other neighbours it is 0.87 eV for Si at 2.37 Å. Each is counted from the solute and the vacancy in cells of their own, with every cell corrected for its strain.", "The remaining notes are on the crystal's structure and ground state.", "Learned potentials relaxed some other structures of this formula and put them higher, and DFT didn't calculate them, so one may still be lower."]}, "run_times": {"this_property": ["Choice of a supercell: 2 s on 16 vCPUs (Intel Xeon).", "r²SCAN single point, 3 runs (6 atoms, 1,152 k-points): 6 to 14 s each on 4 vCPUs, summing to 32 s.", "r²SCAN single point, 5 runs (128 k-points): from 55 s (54 atoms) to 2.1 min (53 atoms) on 16 vCPUs (AMD EPYC), summing to 7.7 min.", "r²SCAN relaxation in a fixed cell, 10 runs (16 k-points): from 20 s (54 atoms, 4 steps) to 81 s (53 atoms, 9 steps) on 16 vCPUs (AMD EPYC), summing to 5.3 min.", "Together these used 3.5 vCPU-hours.", "Its runs, timed or not, include those on the perfect crystal, but not any shared ones behind its elements' energies and its competing phases."]}}